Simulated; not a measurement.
{"formula": "CuIrS2", "space_group": "C2/m", "property": "elastic stiffness", "method": {"name": "r²SCAN, from the stresses under strains of about 1% with the atoms relaxed, at 0 K", "program": "dft", "known_error": "In our tests of r²SCAN on semiconductors and insulators without moments, the bulk modulus was typically 6% from the measured one (167 crystals), and the shear modulus 4%, mostly too high (57)."}, "notes": ["The constants are the independent ones, in Voigt's notation, with x along a and y in the plane of a and b.", "The first three moduli are a polycrystal's, as Hill's means of Reuss's and Voigt's bounds, and they give the sound speeds and the Debye temperature. The hydrostatic bulk modulus is a single crystal's, in the limit of zero pressure. The minimum conductivity is Cahill's estimate of what vibrations alone would carry in the same solid fully disordered, at high temperature, and isn't the crystal's.", "An elastically stable crystal can still have unstable vibrations.", "The values leave out spin–orbit coupling.", "The remaining notes are on the crystal's structure and ground state.", "r²SCAN puts Cu's and Ag's filled d levels too high, so such a compound's gap is typically 0.6 to 1.1 eV too narrow, and can close."], "values": {"bulk_modulus_GPa": 123, "shear_modulus_GPa": 45.3, "young_modulus_GPa": 121, "poisson_ratio": 0.34, "elastically_stable": true, "elastic_constants_GPa": {"C11": 182, "C12": 98.3, "C13": 98.4, "C22": 202, "C23": 96.7, "C33": 205, "C44": 57.3, "C55": 34.9, "C66": 57.2, "C15": 38.2, "C25": 15.1, "C35": 3.5, "C46": -2.6}, "density_g_per_cm3": 7.96, "hydrostatic_bulk_modulus_GPa": 116, "bulk_modulus_bounds_GPa": [116, 131], "shear_modulus_bounds_GPa": [40.9, 49.6], "universal_anisotropy_index": 1.2, "bulk_over_shear_modulus": 2.72, "young_moduli_along_x_y_z_GPa": [87.4, 137, 130], "linear_compressibilities_along_x_y_z_per_TPa": [4.63, 2.37, 1.64], "longitudinal_sound_speed_km_per_s": 4.8, "transverse_sound_speed_km_per_s": 2.38, "mean_sound_speed_km_per_s": 2.68, "debye_temperature_K": 312, "minimum_lattice_thermal_conductivity_W_per_m_K": 0.82}, "structure": {"cell": {"a": 12.203, "b": 3.566, "c": 6.3, "beta": 103.26}, "sites": [["Cu", "4i", 0.0248, 0, 0.2808], ["Ir", "4i", 0.2466, 0, 0.2446], ["S", "4i", 0.1547, 0, 0.8676], ["S", "4i", 0.3556, 0, 0.6094]], "relaxed_in": "r²SCAN", "starting_structure": "a calculated one from the Alexandria database"}, "ground_state": {"method": "r²SCAN", "program": "dft", "energy_above_hull_meV_per_atom": 79, "magnetic_order": "none"}, "run_times": {"this_property": ["r²SCAN relaxation in a fixed cell for the elastic constants, 9 runs (8 atoms, 432 k-points): from 13 s to 40 s (both of those: 5 steps) on 16 vCPUs (Intel Xeon), summing to 3.8 min.", "r²SCAN single point for the elastic constants (8 atoms, 432 k-points): 21 s on 4 vCPUs (Intel Xeon).", "Together these used 62 vCPU-minutes."]}}